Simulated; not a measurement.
{"what": "Modifying a surface, as before an etch: added H, on bare Pt(111)", "coverage": "1 H atom in the cell, which is 1.2 per nm², or 1/12 for each (1×1) cell of the unreconstructed face", "series": "The coverage changes, through 1, 3, 4, 6, 9, 12, 18 and 24 in the cell.", "method": "Plane-wave PAW DFT in our DFT code, with a smooth cutoff centred on 570 eV, a shifted 4×4 mesh, a dipole correction, and Gaussian smearing of 0.2 eV, extrapolated to zero. Slabs and gases were relaxed in r²SCAN+rVV10. RPBE and rev-vdW-DF2 are single points on the r²SCAN+rVV10 structures and lattice, and of those only rev-vdW-DF2 has dispersion. The cell keeps the untreated lattice, so a modified layer can be strained. Energies have no zero-point, thermal or spin–orbit terms, and none is a barrier. Each slab's energy had a search for lower electronic states, spin-polarised ones included. Each gas is the lowest of a few shapes, in each functional's own lowest spin, which needn't be the measured ground state.", "starting_surface": "Pt₆₀, over 80.1 Å². The slab was cut from the bulk crystal, with 5 atomic layers. The lowest 2 are held at the bulk's places.", "search": "Basin hopping with short anneals, on the learned potentials PET-MAD-XS and PET-MAD-S (1.6), which have no spin, tried 7,906 structures, with the added atoms on the surface, in its bonds and beneath it. The surface's own atoms could move, but none was added or lost. A structure didn't count if a molecule had come off (but for a hydride that hydrogen bonds hold), if two like added atoms had bonded, if one lay among the held atoms, or if it stood over 6 Å above the starting top. DFT calculated 5 of them and relaxed 5, with PET-MAD-S choosing the optimiser's steps. The lowest in this cell needn't be the real surface's form, nor one that it can reach.", "known_errors": "This kind's check against measurements passed for structures, and missed for energies and levels. In r²SCAN+rVV10, 25 bond lengths of adatoms on metals, Si and Ge were off by a mean 1.3% (0.03 Å), and the commonest site was right in all 30 layers, though for I on Ni(100) the lowest structure was a rebuilt one, and not the measured overlayer. It overbound H, O, Cl and I on metals by a mean 12% of the bond to the free atom (0.41 eV in 14 cases, against a mark of 8%), and by 28% in the four with a halogen. On those 14, rev-vdW-DF2 erred by 12% and RPBE by 5%. They take the lowest calculated coverage, which can be below the measured one. In r²SCAN+rVV10, eight changes of a work function, ionisation energy or electron affinity were off by a mean 38% (0.51 eV, against a mark of 25%), and 11 of 12 measured signs were right. The largest error was 87% (2.6 eV), for O on diamond, where the search found a rebuilt layer that the real surface needn't have. Against nine measured enthalpies of reactions among main-group gases, the bare electronic energies were off by a mean 2% (0.16 eV) in r²SCAN+rVV10, 8% in RPBE, 5% in rev-vdW-DF2 and 2% in HSE06. Against four of tungsten's fluorides, which also lack spin–orbit coupling, r²SCAN+rVV10 overbound by a mean 7% (0.9 eV). Removal energies haven't been checked against measurements, and aren't etch rates. They can jump by several eV between coverages, with how well the hole heals. Of about 1,600 whose remaining atoms another calculation also reached, a fifth were over 10% lower with the rest in its lowest known form. RPBE's removal energies can be far below the others'. In one test each on Si, TiN and HfO₂, relaxing the slabs in RPBE at its own volume raised them by 1, 5 and 19% (up to 0.65 eV), which closed under a fifth of that difference. A second search, twice as hard and from another seed, ended over 0.05 eV a cell above or below the first in 3 of 78 plain overlayers, and in 33 of 76 rebuilt layers. Those 33 differed by a median 3% of the mean reaction energy (0.04 eV), and four by over 10%. On the same structures and one k-point, VASP differed from our DFT code by a mean 0.7% in both 173 reaction energies (0.01 eV) and 100 removal energies (0.03 eV).", "doubts": ["Some of these results are doubtful; see the notes after them."], "lowest_structure_in_r²SCAN+rVV10": "The added atoms lie on the surface, and break none of its back bonds.", "reaction_energies_eV (negative is downhill)": [{"reaction": "1/2 H₂(g) → H(surface)", "mean_from_the_starting_surface": {"r²SCAN+rVV10": -0.6, "RPBE": -0.41, "rev-vdW-DF2": -0.51}, "methods_on_its_sign": "they agree"}, {"reaction": "H(g) → H(surface)", "mean_from_the_starting_surface": {"r²SCAN+rVV10": -2.93, "RPBE": -2.69, "rev-vdW-DF2": -2.94}, "methods_on_its_sign": "they agree"}], "taking_off_an_atom": {"about": "The energy to take one atom of the surface into the gas, alone or with ligands from within 5 Å. PET-MAD-S ranked up to 12 unlike atoms that have enough within that reach, mostly with only their own and the nearest others, and DFT relaxed what the easiest of those left behind. That had no further search, so each value is an upper bound on its reaction's energy in this cell. A lone atom was taken from a modified site. Bonds and moves are net changes, since a like atom can drop into the hole. Only these products were tried.", "from_this_surface": [{"leaves_as": "PtH(g)", "its_unpaired_electrons_in_r²SCAN+rVV10": 1, "energy_eV": {"r²SCAN+rVV10": 6.64, "RPBE": 5.0, "rev-vdW-DF2": 6.18}, "methods_on_the_sign": "they agree", "bonds_cut": {"Pt–Pt": 9}, "its_ligands": "It had 1 of its 1 ligand already.", "atoms_tried": 2, "largest_move_of_the_rest_Å": 0.08, "doubts": ["Some of these results are doubtful; see the notes after them."], "notes_on_the_results": {"doubts": ["It's magnetic in r²SCAN+rVV10 (11.0 μB over all atoms) but hardly or not at all in RPBE, so that may be r²SCAN's known excess of magnetism."]}}], "from_the_starting_surface": [{"leaves_as": "Pt(g)", "its_unpaired_electrons_in_r²SCAN+rVV10": 2, "energy_eV": {"r²SCAN+rVV10": 7.4, "RPBE": 5.82, "rev-vdW-DF2": 7.03}, "methods_on_the_sign": "they agree", "bonds_cut": {"Pt–Pt": 9}, "atoms_tried": 1, "largest_move_of_the_rest_Å": 0.11, "doubts": ["Some of these results are doubtful; see the notes after them."], "notes_on_the_results": {"doubts": ["It's magnetic in r²SCAN+rVV10 (11.0 μB over all atoms) but hardly or not at all in RPBE, so that may be r²SCAN's known excess of magnetism."]}}]}, "the_modified_layer": {"about": "All in r²SCAN+rVV10, as means over each group. For the surface's own atoms, two numbers are the values before and after the modification. Bonds are judged by distance. A back bond joins two of the starting surface's atoms, other than H and terminal groups, and counts as broken once it's 25% longer or another atom has gone into it. ICOHP (more negative for a stronger covalent bond, and not a bond energy) and the bond order ICOBI come from our DFT code's own, still provisional projection, and compare only between bonds of the same elements. Bader's charges are left out where their basins are in doubt. Löwdin's depend on the projection, and show only trends.", "added_atoms": [{"atoms": "1 H, bonded to 1 Pt", "height_over_those_Å": 1.54, "Bader_charge_e": 0.04, "Löwdin_charge_e": -0.04, "H–Pt": {"length_Å": 1.542, "ICOHP_eV": -3.85, "ICOBI": 0.65}}], "lowest_and_highest_added_atom_over_the_starting_top_Å": [1.67, 1.67], "mean_distance_to_the_nearest_like_added_atom_Å": {"H": 9.61}, "the_surface's_atoms": [{"atoms": "1 Pt, bonded to 1 H of the added atoms", "rise_Å": 0.13, "Bader_charge_e": [-0.05, -0.03], "change_of_Löwdin_charge_e": 0.11, "size_of_the_Hirshfeld_moment_μB": [0.18, 0.05], "back_bonds_an_atom": {"before": 9.0, "kept": 9.0}, "kept_back_bonds": {"to": "Pt", "length_Å": [2.782, 2.815], "ICOHP_eV": [-1.08, -0.98], "ICOBI": [0.184, 0.157]}}], "broken_back_bonds_in_the_cell": 0, "the_cell's_net_and_summed_absolute_moments_μB": {"before": [14.55, 14.5], "after": [13.24, 13.3]}}, "levels_eV": {"work_function_before_and_after": {"r²SCAN+rVV10": [5.79, 5.74], "RPBE": [5.5, 5.45], "rev-vdW-DF2": [5.93, 5.86]}, "its_change": {"r²SCAN+rVV10": -0.06, "RPBE": -0.05, "rev-vdW-DF2": -0.07}}, "other_structures": {"others_that_r²SCAN+rVV10_relaxed_to_within_0.01_to_0.2_eV_a_cell": 2, "some_with_other_sites_or_bonds (which needn't be the next lowest)": [{"r²SCAN+rVV10_energy_above_this_one_eV_a_cell": 0.04, "added_atoms": "1 H bonded to 3 Pt, in an fcc hollow. Broken bonds of the surface's own: 0."}]}, "structure": {"about": "Relaxed in r²SCAN+rVV10, in Cartesian Å, and without its 36 deepest atoms.", "cell": [[9.615, 0.0, 0.0], [-4.807, 8.327, 0.0], [0.0, 0.0, 29.0]], "added": ["H -3.21 8.32 12.72"], "others": ["Pt -3.21 8.32 11.18", "Pt 8.80 1.38 11.06", "Pt -0.80 6.93 11.05", "Pt 1.59 2.77 11.05", "Pt 4.01 1.38 11.05", "Pt 3.99 6.92 11.05", "Pt 6.40 5.54 11.05", "Pt 1.60 8.32 11.05", "Pt -0.81 4.15 11.05", "Pt 4.00 4.15 11.05", "Pt 1.60 5.54 11.04", "Pt 6.40 2.77 11.04", "Pt -4.00 6.95 8.79", "Pt 0.80 1.37 8.79", "Pt -1.62 8.32 8.79", "Pt 3.20 8.32 8.76", "Pt -1.60 5.54 8.76", "Pt 3.21 2.78 8.76", "Pt 0.80 4.15 8.75", "Pt 5.59 1.38 8.75", "Pt 0.79 6.94 8.75", "Pt 8.02 2.76 8.75", "Pt 5.61 4.17 8.75", "Pt 3.21 5.56 8.75"]}, "notes_on_the_results": {"doubts": ["It's magnetic in r²SCAN+rVV10 (13.3 μB over all atoms) but hardly or not at all in RPBE, so that may be r²SCAN's known excess of magnetism.", "Of the starting surface: It's magnetic in r²SCAN+rVV10 (14.5 μB over all atoms) but hardly or not at all in RPBE, so that may be r²SCAN's known excess of magnetism."]}, "run_times": ["r²SCAN+rVV10 relaxation of the starting surface in our DFT code, with other functionals' single points (60 atoms): 2,117 s on 16 vCPUs (AMD EPYC).", "r²SCAN+rVV10 relaxations of a gas in our DFT code, with other functionals' single points, 4 runs (1 to 2 atoms): 29 to 1,195 s each on 8 vCPUs (AMD EPYC).", "relaxations with the treatment undone, on the learned potential PET-MAD-S (1.6): 19 s on 32 vCPUs (Intel Xeon 6975P-C).", "r²SCAN+rVV10 relaxations of the surfaces that products leave behind, in our DFT code, with other functionals' single points, 2 runs (59 atoms): 953 to 1,170 s each on 32 vCPUs (AMD EPYC).", "basin hopping on the learned potentials PET-MAD-XS and PET-MAD-S (1.6), 2 runs (61 atoms): 621 to 800 s each on 16 vCPUs (AMD EPYC).", "r²SCAN+rVV10 relaxations of a coverage's candidates in our DFT code, with other functionals' single points (61 atoms): 3,413 s on 32 vCPUs (AMD EPYC).", "a look for atoms to remove, on the learned potential PET-MAD-S (1.6): 12 s on 32 vCPUs (AMD EPYC 9755)."]}